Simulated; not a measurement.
{"material": "amorphous HfSiO₄", "defect": "Sr in place of Hf", "method": "These results are calculated by density functional theory, in the hybrid HSE06 unless a key names another functional. The film is modelled by 6 periodic cells, with no surface, which were chosen from 8 for a low energy, a wide gap and few dangling bonds. First the learned potential PET-MAD-S 1.6 quenched them from the melt at about 70 K/ps, with springs to keep hot anions from pairing. r²SCAN then aged each by keeping whichever of over 100 local disturbances lowered it, and r²SCAN+rVV10 relaxed it to zero stress. Plain r²SCAN then relaxed its atoms once more. Each site is a random Hf atom of a cell. The film only relaxes about the defect, and isn't melted or annealed with it, so an impurity that was there during growth may be bonded otherwise. Our plane-wave PAW DFT code relaxed each charge at fixed volume and spin, first in r²SCAN (500 eV) from distorted starts and from the neighbouring charges' structures, and then in HSE06 (450 eV) from the best of those, at Γ. Spin–orbit coupling and zero-point motion are left out. Charged cells have Kumagai and Oba's correction, and vertical levels that of Gake et al., both in our own code, with the film's dielectric constants from perturbation theory in r²SCAN, at Γ in one to three of its cells. A carrier that is trapped away from the defect gets a point charge of its own, even in a neutral cell. Where such a neutral has one pair and no spin, the defect's point charge is shifted by the dipole of the ions' moves. With a distant carrier the correction is rough, and can be off by more than the error stated below.", "known_error": "In our tests, mostly on vacancies, H and main-group guests in oxides and nitrides, a site's thermodynamic level in HSE06 moved by 0.05 eV in VASP at the same structures (root mean square), by 0.2 in a cell four times as large, and by 0.2 with 60% more starts, which moved a mean of six sites by 0.1. Most hardly moved, and a few by 1 eV or more. Those starts moved HSE06's vertical levels by 0.4 eV, and formation energies in both HSE06 and r²SCAN by 0.2, apart from two sites in Si₃N₄. Where we compared them, HSE06's gaps of such cells lay from about 1.5 eV under measured ones (SiO₂ and AlN) to about 1 over (Nb₂O₅), so whether a level near an edge is in a real film's gap isn't settled.", "check_against_measurements": "In HSE06, eleven vertical levels in amorphous oxides were 0.9 eV from measured absorption, photoemission and detrapping energies (root mean square), which misses our bar of 0.6, though an absorption also has the attraction that these leave out. The error in a change was 1.2 eV, against 2.1 for predicting none. HSE06's thermodynamic levels in two silicate glasses failed against redox potentials in melts: under 80% of pairs were in order, and changes were worse than predicting none. A melt compensates each charge and these cells don't, and the errors follow the defect's charge, by about 1 eV for each unit.", "definitions": "A level is the Fermi level at which two relaxed charges are equal in energy, whatever barrier lies between them. A vertical level keeps the atoms of its first charge, and has no attraction between electron and hole. Each method's edges are its own highest filled and lowest empty levels of the same cell with nothing added. They can be tail states, and they and the film's own traps can lie on the miscoordinated atoms that a fast quench leaves. U is the level at which a charge gains an electron less that at which it loses one. It is given only at sites where every carrier is on or beside the defect, and the spin on the Sr changes in both steps with no bond between anions made or broken, so its mean needn't be the difference of the mean levels. A carrier counts as spread if under about half of it lies in a sphere of 15 atoms' volume. So small a cell can't hold a shallow, hydrogen-like state. A state with no unpaired electron is spin-restricted. Each method has its own state of each charge, which is the lowest that it found before any correction, except that one with a spread carrier has to be 0.7 eV lower to count, and one with a carrier trapped elsewhere 0.5 eV. Charges that weren't tried can be lower, as the film itself can trap further carriers. A bond is any contact within 0.45 Å of the covalent radii's sum that no third atom bridges at over 80°. But two cations, or two anions, that have two N or O neighbours in common count as bonded only if they share a filled orbital near the gap. Formation energies have the Fermi level at the method's own valence edge, and exchange atoms with fcc Sr and hcp Hf. They leave out what the glass itself gained, where undoing the defect shows a gain. If the Sr held all the change, its formal valence would be the charge plus 4. An atom's spin or share is that in its Voronoi cell. Where a state lists contacts between the film's cations, two that have an N or O neighbour in common appear only if they share a filled orbital near the gap. A real bond can be missing from that list.", "charges_tried": ["0", "−1", "−2"], "site": "5 of 6", "place_angstrom": [11.68, 1.98, 4.82], "bonds_of_the_Hf_that_was_there_in_r2scan": "O at 1.94, O at 1.96, O at 1.97, O at 2.15, O at 2.19 Å", "the_host_cells_atoms_by_number_of_bonds_in_r2scan": {"Hf": {"5": 5, "6": 9, "7": 4}, "O": {"2": 40, "3": 29, "4": 3}, "Si": {"4": 18}}, "structure_before_relaxing_made_from_the_r2scan_host": {"lattice_angstrom": [[11.917, 0.089, -0.048], [0.1, 10.959, -0.023], [-0.044, -0.022, 11.707]], "positions_angstrom": {"Hf1": [8.77, 1.28, 11.3], "Hf2": [3.52, 7.93, 1.06], "Hf3": [5.63, 10.28, 0.23], "Hf4": [7.26, 10.35, 9.0], "Hf5": [3.83, 9.63, 4.35], "Hf6": [6.43, 8.06, 6.2], "Hf7": [4.87, 8.41, 9.19], "Hf8": [7.52, 6.52, 8.94], "Hf9": [10.15, 3.34, 2.2], "Hf10": [7.11, 8.44, 2.9], "Hf11": [7.24, 3.29, 9.19], "Hf12": [11.33, 5.19, 5.19], "Hf13": [0.29, 3.2, 10.49], "Hf14": [1.76, 10.79, 9.39], "Hf15": [8.92, 8.49, 11.28], "Hf16": [0.06, 0.48, 0.44], "Hf17": [10.35, 4.05, 7.98], "O18": [3.36, 3.97, 8.41], "O19": [3.06, 6.53, 9.05], "O20": [10.43, 0.71, 10.25], "O21": [10.52, 1.32, 3.08], "O22": [12.01, 10.23, 8.63], "O23": [5.75, 6.94, 8.07], "O24": [9.33, 9.65, 9.22], "O25": [10.73, 4.71, 10.14], "O26": [1.11, 6.04, 4.98], "O27": [8.04, 8.33, 4.79], "O28": [8.25, 10.84, 2.82], "O29": [1.53, 7.56, 7.08], "O30": [10.36, 8.79, 5.96], "O31": [9.82, 6.41, 4.9], "O32": [5.85, 2.89, 10.71], "O33": [8.52, 4.91, 8.46], "O34": [10.9, 3.3, 6.06], "O35": [6.68, 6.6, 2.67], "O36": [0.69, 7.6, 9.62], "O37": [2.1, 0.93, 7.92], "O38": [6.04, 6.36, 5.38], "O39": [10.88, 8.17, 11.49], "O40": [10.05, 0.55, 7.5], "O41": [5.52, 9.01, 1.8], "O42": [1.62, 1.9, 5.44], "O43": [7.21, 8.32, 9.88], "O44": [6.12, 0.85, 1.35], "O45": [4.07, 4.96, 10.86], "O46": [11.17, 2.48, 0.46], "O47": [8.79, 6.39, 10.75], "O48": [5.72, 9.12, 4.58], "O49": [7.51, 0.25, 7.24], "O50": [1.34, 0.48, 1.91], "O51": [11.59, 3.72, 3.56], "O52": [8.39, 8.41, 1.4], "O53": [8.7, 1.75, 5.4], "O54": [8.72, 2.66, 7.79], "O55": [5.89, 9.38, 7.68], "O56": [8.45, 2.06, 1.49], "O57": [3.17, 10.62, 5.87], "O58": [5.26, 4.59, 3.55], "O59": [1.71, 7.49, 0.34], "O60": [3.64, 10.64, 0.53], "O61": [10.53, 9.63, 3.43], "O62": [11.61, 11.06, 5.31], "O63": [3.98, 2.03, 6.62], "O64": [7.8, 10.4, 11.31], "O65": [11.17, 5.58, 7.12], "O66": [5.84, 3.29, 7.88], "O67": [8.3, 7.44, 7.07], "O68": [1.64, 4.57, 10.28], "O69": [4.63, 8.21, 11.17], "O70": [11.74, 2.81, 8.69], "O71": [3.7, 0.37, 3.22], "O72": [0.91, 9.76, 11.18], "O73": [3.19, 7.84, 5.03], "O74": [5.96, 4.7, 0.99], "O75": [5.39, 10.35, 9.91], "O76": [4.39, 4.5, 6.05], "O77": [10.21, 10.81, 1.0], "O78": [7.63, 1.3, 9.68], "O79": [8.87, 3.71, 3.67], "O80": [2.84, 9.01, 8.9], "O81": [6.82, 2.05, 3.62], "O82": [2.78, 9.19, 2.49], "O83": [6.51, 5.19, 10.09], "O84": [8.66, 3.46, 10.85], "O85": [9.91, 4.9, 1.0], "O86": [6.94, 3.88, 5.46], "O87": [0.75, 8.63, 4.77], "O88": [1.23, 1.33, 10.74], "O89": [4.13, 6.35, 1.94], "Si90": [8.7, 1.27, 6.96], "Si91": [7.29, 1.24, 2.34], "Si92": [7.84, 2.89, 4.58], "Si93": [0.51, 8.15, 11.15], "Si94": [2.66, 1.13, 6.41], "Si95": [5.55, 4.38, 11.16], "Si96": [5.65, 4.84, 5.11], "Si97": [10.5, 10.73, 8.84], "Si98": [9.23, 7.66, 5.71], "Si99": [9.9, 10.86, 2.62], "Si100": [9.46, 4.92, 11.15], "Si101": [11.31, 9.56, 4.89], "Si102": [1.93, 7.63, 8.61], "Si103": [4.38, 3.44, 7.26], "Si104": [5.5, 5.56, 2.29], "Si105": [2.92, 10.8, 1.99], "Si106": [3.04, 4.97, 9.63], "Si107": [1.69, 7.47, 5.45], "Sr108": [11.68, 1.98, 4.82]}}, "gap_in_hse06_ev": 5.92, "gap_in_r2scan_ev": 4.71, "levels": [{"charges": "0/−1", "above_valence_edge_in_hse06_ev": 1.8, "below_conduction_edge_in_hse06_ev": 4.12, "above_valence_edge_in_r2scan_ev": 0.78, "notes_on_hse06": ["Here a carrier lies mainly on the film's atoms beyond the defect's first neighbours at charge 0 and −1, in a trap that the film has anyway or that the defect made."]}, {"charges": "−1/−2", "above_valence_edge_in_hse06_ev": 1.23, "below_conduction_edge_in_hse06_ev": 4.69, "above_valence_edge_in_r2scan_ev": 0.51, "notes_on_hse06": ["Here a carrier lies mainly on the film's atoms beyond the defect's first neighbours at charge −1, in a trap that the film has anyway or that the defect made."]}, {"charges": "0/−2", "above_valence_edge_in_hse06_ev": 1.52, "below_conduction_edge_in_hse06_ev": 4.4, "above_valence_edge_in_r2scan_ev": 0.65, "notes_on_hse06": ["Here a carrier lies mainly on the film's atoms beyond the defect's first neighbours at charge 0, in a trap that the film has anyway or that the defect made."]}], "states_in_hse06": [{"charge": "0", "unpaired_electrons": 0, "carriers": "some trapped elsewhere in the film", "lowest_of_the_charges_tried_at_fermi_levels": "below 1.52 eV", "correction_included_in_hse06_ev": 0.21, "bonds_of_the_added_Sr": "O at 2.37, O at 2.46, O at 2.55, O at 2.63, O at 2.93 Å", "new_bonds_between_anions": ["O61–O77 at 1.45 Å"], "trapped_pairs": [{"what": "two holes, in a new bond", "mainly_on": [{"atom": "O61", "from_the_added_atom_angstrom": 4.9, "bonds": "O at 1.45, Si at 1.72, Hf at 2.26 Å"}, {"atom": "O77", "from_the_added_atom_angstrom": 6.0, "bonds": "O at 1.45, Hf at 2.17, Hf at 2.41, Hf at 2.45 Å"}]}], "other_minima": [{"uncorrected_energy_over_this_in_hse06_ev": 0.77, "unpaired_electrons": 0, "carriers": "on or beside the defect"}], "unpaired_electrons_tried_in_either_method": [0, 2], "starts": {"HSE06": 5, "r²SCAN": 37}, "largest_force_ev_per_angstrom": 0.025, "relaxed_positions_of_atoms_that_moved_over_0.15_angstrom": {"Hf1": [8.91, 1.52, 11.17], "Hf2": [3.53, 8.05, 0.96], "Hf3": [6.05, 9.95, 0.35], "Hf4": [7.37, 10.55, 8.97], "Hf5": [3.99, 9.5, 4.12], "Hf6": [6.29, 8.07, 6.39], "Hf7": [4.72, 9.01, 9.21], "Hf8": [7.2, 6.67, 9.23], "Hf9": [10.28, 3.48, 2.08], "Hf10": [7.03, 8.26, 3.06], "Hf12": [11.24, 5.57, 4.56], "Hf13": [-0.08, 3.0, 10.05], "Hf14": [1.7, 10.67, 9.1], "Hf15": [8.97, 8.74, 11.29], "Hf16": [0.17, 0.47, 0.22], "Hf17": [10.08, 4.48, 7.62], "O18": [3.21, 3.69, 8.43], "O19": [2.89, 6.12, 9.38], "O20": [10.51, 1.0, 9.88], "O21": [10.79, 1.67, 3.1], "O22": [11.91, 10.18, 8.32], "O23": [5.49, 7.3, 8.29], "O24": [9.36, 9.86, 9.08], "O25": [10.63, 4.86, 9.75], "O27": [8.03, 7.87, 4.99], "O28": [8.7, 10.99, 2.99], "O29": [1.88, 7.17, 7.21], "O30": [10.19, 8.8, 6.22], "O31": [9.88, 6.19, 6.31], "O32": [6.1, 2.78, 10.82], "O33": [8.23, 5.16, 8.43], "O34": [11.64, 4.44, 3.03], "O35": [6.63, 6.45, 2.69], "O36": [0.53, 7.38, 9.56], "O37": [3.58, -0.16, 8.49], "O38": [5.79, 6.35, 5.64], "O40": [10.1, 0.75, 7.22], "O41": [5.32, 8.85, 2.17], "O42": [1.67, 0.73, 7.29], "O43": [7.35, 8.54, 10.02], "O44": [6.37, 0.43, 1.64], "O45": [3.9, 4.32, 10.98], "O46": [11.02, 2.37, 0.22], "O48": [5.89, 9.08, 4.65], "O49": [7.53, 0.51, 7.16], "O50": [1.6, 0.64, 1.5], "O51": [10.74, 7.53, 4.04], "O52": [7.82, 8.72, 1.21], "O53": [8.81, 2.05, 5.31], "O54": [8.74, 2.95, 7.64], "O55": [5.99, 9.63, 7.72], "O57": [3.6, 10.35, 5.84], "O58": [4.99, 4.71, 3.63], "O59": [1.74, 7.6, 0.22], "O60": [3.91, 10.37, 0.57], "O61": [10.99, 10.37, 1.69], "O62": [10.97, 10.29, 4.24], "O63": [3.98, 1.84, 6.69], "O64": [8.0, 10.66, 11.2], "O65": [10.99, 4.07, 5.86], "O67": [8.03, 7.69, 7.45], "O68": [1.44, 4.13, 10.3], "O69": [4.82, 8.26, 11.14], "O70": [11.51, 3.09, 8.12], "O72": [0.79, 9.74, 10.89], "O74": [5.82, 4.53, 1.11], "O75": [5.67, 10.55, 10.15], "O76": [4.29, 4.29, 6.06], "O77": [10.24, 10.63, 0.48], "O78": [7.83, 1.49, 9.5], "O79": [8.96, 4.0, 3.53], "O80": [2.66, 8.71, 9.15], "O81": [7.01, 2.17, 3.5], "O82": [2.65, 9.24, 2.43], "O83": [6.26, 5.18, 10.22], "O84": [8.72, 3.62, 10.73], "O85": [10.11, 4.96, 0.74], "O86": [6.92, 4.03, 5.3], "O87": [0.8, 8.68, 5.38], "O88": [1.15, 1.27, 10.34], "O89": [4.1, 6.39, 1.78], "Si90": [8.68, 1.52, 6.83], "Si91": [7.56, 1.18, 2.37], "Si92": [7.92, 3.13, 4.42], "Si94": [3.25, 0.46, 7.0], "Si95": [5.48, 4.16, 11.28], "Si96": [5.5, 4.85, 5.15], "Si97": [10.51, 10.88, 8.59], "Si98": [9.1, 7.6, 6.2], "Si99": [10.31, 11.15, 3.06], "Si100": [9.51, 5.08, 10.96], "Si101": [11.17, 8.81, 4.91], "Si102": [1.95, 7.28, 8.79], "Si103": [4.31, 3.28, 7.31], "Si104": [5.35, 5.52, 2.29], "Si105": [3.03, 10.79, 1.88], "Si106": [2.88, 4.55, 9.77], "Si107": [1.82, 7.4, 5.6], "Sr108": [11.9, 1.88, 5.81]}}, {"charge": "−1", "unpaired_electrons": 1, "carriers": "some trapped elsewhere in the film", "correction_included_in_hse06_ev": 0.29, "bonds_of_the_added_Sr": "O at 2.38, O at 2.49, O at 2.53, O at 2.64, O at 2.80, O at 3.02 Å", "atoms_with_most_spin": [{"atom": "O61", "spin": 0.48, "from_the_added_atom_angstrom": 4.7, "bonds": "Si at 1.64, Hf at 2.14 Å"}, {"atom": "O77", "spin": 0.47, "from_the_added_atom_angstrom": 6.4, "bonds": "Hf at 2.10, Hf at 2.17, Hf at 2.19 Å"}], "other_minima": [{"uncorrected_energy_over_this_in_hse06_ev": 0.5, "unpaired_electrons": 1, "carriers": "on or beside the defect"}, {"uncorrected_energy_over_this_in_hse06_ev": 1.08, "unpaired_electrons": 1, "carriers": "on or beside the defect"}], "unpaired_electrons_tried_in_either_method": [1], "starts": {"HSE06": 3, "r²SCAN": 21}, "largest_force_ev_per_angstrom": 0.049, "relaxed_positions_of_atoms_that_moved_over_0.15_angstrom": {"Hf1": [8.96, 1.45, 11.14], "Hf2": [3.54, 8.06, 0.95], "Hf3": [6.06, 9.95, 0.34], "Hf4": [7.33, 10.57, 8.96], "Hf5": [4.01, 9.47, 4.13], "Hf6": [6.31, 8.06, 6.4], "Hf7": [4.71, 8.98, 9.2], "Hf8": [7.26, 6.68, 9.26], "Hf9": [10.32, 3.45, 2.05], "Hf10": [7.06, 8.28, 3.05], "Hf12": [11.21, 5.58, 4.52], "Hf13": [-0.07, 2.94, 9.99], "Hf14": [1.68, 10.65, 9.11], "Hf15": [9.03, 8.87, 11.3], "Hf16": [0.18, 0.41, 0.3], "Hf17": [10.1, 4.47, 7.59], "O18": [3.29, 3.67, 8.46], "O19": [2.86, 6.09, 9.35], "O20": [10.48, 1.24, 9.66], "O21": [10.81, 1.71, 3.16], "O22": [11.87, 10.21, 8.33], "O23": [5.53, 7.29, 8.31], "O24": [9.34, 9.99, 9.08], "O25": [10.63, 4.81, 9.72], "O27": [8.04, 7.87, 5.0], "O28": [8.78, 10.99, 2.99], "O29": [1.83, 7.13, 7.2], "O30": [10.21, 8.79, 6.26], "O31": [9.89, 6.18, 6.3], "O32": [6.04, 2.81, 10.79], "O33": [8.24, 5.16, 8.42], "O34": [11.66, 4.46, 3.0], "O36": [0.53, 7.37, 9.57], "O37": [3.57, -0.17, 8.49], "O38": [5.77, 6.35, 5.65], "O40": [10.09, 0.75, 7.09], "O41": [5.34, 8.83, 2.17], "O42": [1.65, 0.72, 7.27], "O43": [7.43, 8.57, 10.01], "O44": [6.4, 0.38, 1.71], "O45": [3.9, 4.39, 11.01], "O46": [11.06, 2.33, 0.21], "O48": [5.9, 9.06, 4.65], "O49": [7.52, 0.53, 7.14], "O50": [1.66, 0.68, 1.54], "O51": [10.72, 7.57, 4.05], "O52": [7.86, 8.73, 1.21], "O53": [8.78, 2.09, 5.28], "O54": [8.77, 2.93, 7.64], "O55": [5.98, 9.62, 7.7], "O56": [8.59, 2.01, 1.36], "O57": [3.6, 10.33, 5.85], "O58": [4.98, 4.72, 3.62], "O60": [3.94, 10.37, 0.59], "O61": [11.19, 10.42, 1.81], "O62": [10.96, 10.35, 4.35], "O63": [3.99, 1.82, 6.7], "O64": [7.87, 10.69, 11.23], "O65": [10.95, 4.07, 5.79], "O67": [8.06, 7.69, 7.46], "O68": [1.46, 4.06, 10.29], "O69": [4.83, 8.25, 11.13], "O70": [11.6, 3.15, 8.03], "O72": [0.87, 9.71, 10.91], "O74": [5.85, 4.55, 1.11], "O75": [5.62, 10.52, 10.13], "O76": [4.3, 4.26, 6.05], "O77": [10.26, 10.69, -0.02], "O78": [7.78, 1.49, 9.51], "O79": [8.98, 4.03, 3.49], "O80": [2.66, 8.68, 9.11], "O81": [7.05, 2.19, 3.44], "O83": [6.27, 5.2, 10.22], "O84": [8.71, 3.6, 10.74], "O85": [10.16, 4.93, 0.71], "O86": [6.93, 4.06, 5.25], "O87": [0.81, 8.68, 5.38], "O88": [1.13, 1.23, 10.33], "O89": [4.11, 6.4, 1.78], "Si90": [8.67, 1.54, 6.79], "Si91": [7.62, 1.15, 2.36], "Si92": [7.94, 3.17, 4.36], "Si94": [3.24, 0.45, 7.01], "Si95": [5.47, 4.2, 11.28], "Si96": [5.5, 4.86, 5.14], "Si97": [10.5, 10.98, 8.52], "Si98": [9.12, 7.6, 6.21], "Si99": [10.41, 11.15, 3.06], "Si100": [9.53, 5.05, 10.94], "Si101": [11.17, 8.84, 4.93], "Si102": [1.93, 7.25, 8.78], "Si103": [4.35, 3.26, 7.31], "Si105": [3.07, 10.8, 1.9], "Si106": [2.89, 4.53, 9.77], "Si107": [1.8, 7.38, 5.59], "Sr108": [11.9, 1.88, 5.74]}}, {"charge": "−2", "unpaired_electrons": 0, "lowest_of_the_charges_tried_at_fermi_levels": "above 1.52 eV", "correction_included_in_hse06_ev": 0.46, "bonds_of_the_added_Sr": "O at 2.38, O at 2.49, O at 2.51, O at 2.63, O at 2.71, O at 2.90 Å", "unpaired_electrons_tried_in_either_method": [0], "starts": {"HSE06": 2, "r²SCAN": 15}, "largest_force_ev_per_angstrom": 0.024, "relaxed_positions_of_atoms_that_moved_over_0.15_angstrom": {"Hf1": [8.99, 1.39, 11.13], "Hf2": [3.55, 8.07, 0.95], "Hf3": [6.09, 9.92, 0.34], "Hf4": [7.31, 10.59, 8.95], "Hf5": [4.02, 9.49, 4.12], "Hf6": [6.31, 8.05, 6.41], "Hf7": [4.71, 8.97, 9.2], "Hf8": [7.28, 6.69, 9.28], "Hf9": [10.33, 3.43, 2.05], "Hf10": [7.07, 8.3, 3.04], "Hf12": [11.22, 5.61, 4.53], "Hf13": [-0.07, 2.89, 9.99], "Hf14": [1.66, 10.64, 9.14], "Hf15": [9.08, 8.96, 11.29], "Hf16": [0.11, 0.32, 0.42], "Hf17": [10.11, 4.46, 7.6], "O18": [3.3, 3.67, 8.48], "O19": [2.86, 6.07, 9.38], "O20": [10.43, 1.34, 9.55], "O21": [10.84, 1.75, 3.25], "O22": [11.84, 10.22, 8.37], "O23": [5.53, 7.29, 8.31], "O24": [9.31, 10.02, 9.02], "O25": [10.64, 4.79, 9.71], "O27": [8.05, 7.89, 5.02], "O28": [8.9, 10.97, 3.0], "O29": [1.86, 7.08, 7.21], "O30": [10.22, 8.78, 6.34], "O31": [9.88, 6.18, 6.3], "O32": [6.03, 2.82, 10.8], "O33": [8.24, 5.16, 8.42], "O34": [11.64, 4.5, 3.0], "O36": [0.53, 7.36, 9.59], "O37": [3.55, -0.19, 8.49], "O38": [5.77, 6.33, 5.66], "O40": [10.09, 0.75, 7.05], "O41": [5.35, 8.81, 2.17], "O42": [1.63, 0.7, 7.28], "O43": [7.45, 8.58, 10.02], "O44": [6.48, 0.27, 1.78], "O45": [3.9, 4.39, 11.04], "O46": [11.06, 2.28, 0.23], "O48": [5.9, 9.06, 4.66], "O49": [7.5, 0.55, 7.12], "O50": [1.76, 0.75, 1.45], "O51": [10.74, 7.62, 4.11], "O52": [7.88, 8.72, 1.2], "O53": [8.79, 2.12, 5.28], "O54": [8.78, 2.93, 7.65], "O55": [5.96, 9.62, 7.68], "O56": [8.62, 1.98, 1.36], "O57": [3.59, 10.36, 5.83], "O58": [4.97, 4.73, 3.62], "O60": [3.99, 10.35, 0.59], "O61": [11.43, 10.47, 1.99], "O62": [10.97, 10.41, 4.52], "O63": [3.97, 1.81, 6.73], "O64": [7.82, 10.71, 11.23], "O65": [10.97, 4.09, 5.79], "O67": [8.05, 7.68, 7.47], "O68": [1.46, 4.03, 10.32], "O69": [4.84, 8.22, 11.13], "O70": [11.64, 3.18, 8.02], "O72": [0.91, 9.68, 10.95], "O74": [5.86, 4.57, 1.12], "O75": [5.61, 10.5, 10.12], "O76": [4.3, 4.24, 6.05], "O77": [10.25, 10.69, -0.2], "O78": [7.76, 1.49, 9.51], "O79": [8.96, 4.03, 3.45], "O80": [2.66, 8.66, 9.12], "O81": [7.08, 2.13, 3.43], "O83": [6.27, 5.21, 10.22], "O84": [8.71, 3.6, 10.74], "O85": [10.19, 4.9, 0.7], "O86": [6.92, 4.03, 5.22], "O87": [0.83, 8.69, 5.46], "O88": [1.09, 1.19, 10.32], "O89": [4.12, 6.41, 1.79], "Si90": [8.67, 1.55, 6.78], "Si91": [7.7, 1.08, 2.38], "Si92": [7.94, 3.15, 4.34], "Si94": [3.21, 0.44, 7.02], "Si95": [5.48, 4.21, 11.29], "Si96": [5.5, 4.85, 5.14], "Si97": [10.47, 11.01, 8.5], "Si98": [9.12, 7.6, 6.23], "Si99": [10.54, 11.15, 3.12], "Si100": [9.54, 5.03, 10.94], "Si101": [11.19, 8.88, 5.02], "Si102": [1.93, 7.23, 8.8], "Si103": [4.35, 3.25, 7.32], "Si105": [3.1, 10.83, 1.87], "Si106": [2.88, 4.51, 9.81], "Si107": [1.81, 7.39, 5.61], "Sr108": [11.89, 1.89, 5.74]}}]}